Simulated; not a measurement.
{"formula": "K2SrNb6Cl18", "space_group": "R-3", "property": "phonon spectrum", "method": {"name": "harmonic phonons by finite displacements in r²SCAN", "program": "The DFT code for the forces and phonopy 4.13 for the interpolation, with our own scripts for the force constants and sums", "known_error": "In our tests of r²SCAN on insulators without moments, the highest optical frequency at Γ, without any longitudinal shift, was typically 1.3% from the measured one (91 crystals) and the entropy at 298 K 1.2% (62), with nine in ten within about 6 and 4%, but one soft polar mode was 30% too low."}, "notes": ["The force constants are from frozen waves at 4 distinct wavevectors, on a superlattice that is at least 18 Å across.", "The LO–TO splitting is from Born charges and ε∞ found by perturbation theory with r²SCAN.", "The sums over the modes are given whether or not the crystal survives to each temperature, and leave out anharmonicity and thermal expansion.", "An instability between the calculated wavevectors could be missed, as could a weak one to a uniform strain.", "The Debye temperature is that of a Debye spectrum with the same mean frequency, and can lie far from the usual one, which rests on the sound waves.", "The dispersion's lines are in the reciprocal axes of the conventional cell, and run from Γ up to the wave that doubles the primitive cell. A point with * is interpolated, which is least sure for the lowest branches, and can make a real mode imaginary. At ζ = 0 the longitudinal modes have their shift for that direction.", "Wavevectors q are in the reciprocal axes of the conventional cell.", "The remaining notes are on the crystal's structure and ground state.", "The gap of a halide in r²SCAN is typically 25 to 35% too narrow, by our tests."], "structure": {"cell": {"a": 9.397, "c": 26.126}, "sites": [["K", "6c", 0, 0, 0.2777], ["Sr", "3a", 0, 0, 0], ["Nb", "18f", 0.029, 0.1924, 0.5455], ["Cl", "18f", 0.0341, 0.2255, 0.3917], ["Cl", "18f", 0.0425, 0.2758, 0.937], ["Cl", "18f", 0.0727, 0.248, 0.1667]], "relaxed_in": "r²SCAN", "starting_structure": "a measured one from the Crystallography Open Database"}, "values": {"has_imaginary_modes": false, "highest_frequency_cm-1": 365, "optical_frequencies_at_gamma_cm-1": [51, 51, 53, 56, 63, 63, 63, 68, 68, 86, 88, 88, 105, 105, 110, 110, 113, 113, 115, 120, 127, 135, 135, 138, 141, 141, 145, 145, 147, 151, 154, 155, 155, 157, 157, 164, 164, 167, 173, 173, 173, 173, 173, 177, 208, 210, 210, 215, 215, 220, 224, 235, 235, 235, 247, 247, 247, 258, 263, 263, 274, 274, 274, 278, 279, 279, 303, 303, 323, 323, 330, 334, 334, 337, 350, 358, 358, 365], "frequencies_at_zone_boundary_cm-1": {"q = (0, 0, 3/2)": [29, 29, 37, 37, 43, 51, 55, 64, 64, 68, 68, 68, 90, 90, 93, 106, 106, 111, 111, 111, 111, 114, 117, 131, 135, 135, 137, 137, 139, 145, 146, 146, 148, 148, 150, 154, 158, 158, 167, 167, 170, 171, 171, 173, 174, 182, 182, 207, 207, 217, 217, 218, 221, 224, 233, 233, 241, 248, 248, 249, 255, 262, 262, 275, 275, 278, 279, 279, 283, 302, 302, 325, 325, 335, 335, 337, 343, 349, 356, 356, 365], "q = (0, 1/2, 1)": [30, 37, 44, 45, 49, 54, 55, 59, 59, 62, 67, 78, 84, 90, 91, 106, 108, 109, 110, 110, 114, 116, 117, 122, 133, 135, 138, 139, 142, 144, 145, 147, 150, 152, 155, 156, 157, 157, 165, 167, 169, 172, 172, 173, 175, 176, 176, 207, 208, 209, 213, 215, 224, 234, 234, 235, 236, 246, 248, 248, 255, 262, 265, 275, 275, 277, 278, 279, 279, 304, 306, 324, 326, 330, 335, 337, 346, 349, 355, 358, 363], "q = (1/2, 0, 1/2)": [32, 33, 39, 42, 47, 49, 55, 57, 65, 67, 69, 72, 87, 90, 95, 105, 106, 108, 108, 111, 112, 118, 119, 129, 131, 134, 136, 137, 140, 144, 145, 146, 149, 149, 151, 154, 158, 159, 165, 167, 168, 171, 173, 173, 175, 181, 184, 207, 208, 214, 215, 218, 221, 224, 233, 234, 242, 246, 248, 249, 255, 261, 262, 274, 275, 278, 279, 279, 282, 303, 307, 323, 325, 330, 333, 336, 346, 350, 356, 359, 363]}, "dispersion_cm-1": {"(ζ, 0, 0)": {"ζ = 0": [0, 0, 0, 51, 51, 53, 56, 63, 63, 68, 68, 72, 86, 88, 91, 105, 105, 110, 110, 113, 113, 115, 120, 127, 135, 135, 138, 141, 142, 145, 145, 147, 151, 154, 155, 155, 157, 160, 164, 164, 167, 173, 173, 173, 173, 174, 177, 208, 210, 215, 215, 218, 220, 224, 235, 235, 241, 247, 247, 248, 258, 263, 263, 274, 274, 278, 279, 279, 281, 303, 303, 323, 323, 330, 334, 337, 347, 350, 358, 358, 365], "ζ = 3/4*": [27, 33, 38, 41, 44, 52, 55, 62, 64, 66, 68, 72, 88, 90, 93, 106, 107, 109, 109, 111, 112, 116, 117, 131, 133, 134, 135, 137, 141, 145, 146, 146, 149, 150, 153, 154, 157, 159, 165, 166, 168, 171, 173, 173, 175, 177, 183, 207, 208, 212, 216, 220, 222, 224, 234, 235, 240, 247, 248, 248, 256, 262, 263, 275, 276, 278, 279, 279, 281, 303, 304, 324, 325, 334, 335, 336, 343, 348, 356, 360, 363], "ζ = 3/2": [30, 37, 44, 45, 49, 54, 55, 59, 59, 62, 67, 78, 84, 90, 91, 106, 108, 109, 110, 110, 114, 116, 117, 122, 133, 135, 138, 139, 142, 144, 145, 147, 150, 152, 155, 156, 157, 157, 165, 167, 169, 172, 172, 173, 175, 176, 176, 207, 208, 209, 213, 215, 224, 234, 234, 235, 236, 246, 248, 248, 255, 262, 265, 275, 275, 277, 278, 279, 279, 304, 306, 324, 326, 330, 335, 337, 346, 349, 355, 358, 363]}, "(ζ, ζ, 0)": {"ζ = 0": [0, 0, 0, 51, 51, 53, 56, 63, 63, 68, 68, 72, 86, 88, 91, 105, 105, 110, 110, 113, 113, 115, 120, 127, 135, 135, 138, 141, 142, 145, 145, 147, 151, 154, 155, 155, 157, 160, 164, 164, 167, 173, 173, 173, 173, 174, 177, 208, 210, 215, 215, 218, 220, 224, 235, 235, 241, 247, 247, 248, 258, 263, 263, 274, 274, 278, 279, 279, 281, 303, 303, 323, 323, 330, 334, 337, 347, 350, 358, 358, 365], "ζ = 1/3*": [35, 37, 40, 44, 48, 50, 56, 56, 61, 64, 71, 73, 89, 89, 91, 105, 106, 109, 110, 111, 113, 114, 120, 125, 132, 135, 137, 138, 139, 144, 144, 146, 150, 152, 152, 157, 157, 159, 166, 167, 168, 171, 172, 173, 175, 178, 181, 207, 209, 210, 214, 216, 224, 227, 233, 235, 240, 246, 248, 248, 255, 262, 264, 275, 276, 278, 279, 279, 279, 304, 306, 324, 326, 330, 333, 341, 343, 346, 357, 361, 361], "ζ = 1/2": [30, 37, 44, 45, 49, 54, 55, 59, 59, 62, 67, 78, 84, 90, 91, 106, 108, 109, 110, 110, 114, 116, 117, 122, 133, 135, 138, 139, 142, 144, 145, 147, 150, 152, 155, 156, 157, 157, 165, 167, 169, 172, 172, 173, 175, 176, 176, 207, 208, 209, 213, 215, 224, 234, 234, 235, 236, 246, 248, 248, 255, 262, 265, 275, 275, 277, 278, 279, 279, 304, 306, 324, 326, 330, 335, 337, 346, 349, 355, 358, 363]}, "(0, 0, ζ)": {"ζ = 0": [0, 0, 0, 51, 51, 53, 63, 63, 63, 65, 68, 68, 88, 88, 94, 105, 105, 110, 110, 113, 113, 115, 121, 127, 135, 135, 140, 141, 141, 145, 145, 148, 151, 154, 155, 155, 157, 157, 164, 164, 167, 173, 173, 173, 173, 173, 177, 210, 210, 215, 215, 219, 220, 224, 235, 235, 240, 247, 247, 247, 258, 263, 263, 274, 274, 278, 279, 279, 281, 303, 303, 323, 323, 334, 334, 337, 342, 350, 358, 358, 365], "ζ = 3/4*": [19, 19, 34, 45, 45, 50, 55, 63, 63, 69, 69, 69, 90, 90, 94, 105, 105, 109, 109, 113, 113, 115, 119, 129, 135, 135, 139, 139, 140, 146, 146, 146, 150, 151, 151, 154, 157, 157, 165, 165, 168, 172, 172, 173, 176, 178, 178, 209, 209, 216, 216, 218, 221, 224, 234, 234, 240, 247, 247, 247, 257, 262, 262, 275, 275, 278, 279, 279, 282, 302, 302, 324, 324, 334, 334, 337, 342, 349, 357, 357, 365], "ζ = 3/2": [29, 29, 37, 37, 43, 51, 55, 64, 64, 68, 68, 68, 90, 90, 93, 106, 106, 111, 111, 111, 111, 114, 117, 131, 135, 135, 137, 137, 139, 145, 146, 146, 148, 148, 150, 154, 158, 158, 167, 167, 170, 171, 171, 173, 174, 182, 182, 207, 207, 217, 217, 218, 221, 224, 233, 233, 241, 248, 248, 249, 255, 262, 262, 275, 275, 278, 279, 279, 283, 302, 302, 325, 325, 335, 335, 337, 343, 349, 356, 356, 365]}}, "density_of_states": {"bin_width_cm-1": 20, "percent_of_modes": [0, 3, 6, 5, 4, 10, 6, 12, 10, 1, 6, 6, 6, 9, 1, 2, 6, 5, 2]}, "mean_frequency_cm-1": 184, "mean_frequency_by_element_cm-1": {"K": 65, "Sr": 108, "Nb": 213, "Cl": 192}, "debye_temperature_of_the_mean_frequency_K": 354, "widest_gap_cm-1": 23, "branch_groups": [{"branches": 15, "range_cm-1": [0, 95], "kinetic_energy_percent": {"K": 39, "Cl": 33, "Nb": 15, "Sr": 13}}, {"branches": 32, "range_cm-1": [105, 184], "kinetic_energy_percent": {"Cl": 78, "Nb": 19}}, {"branches": 13, "range_cm-1": [207, 249], "kinetic_energy_percent": {"Cl": 73, "Nb": 26}}, {"branches": 3, "range_cm-1": [255, 265], "kinetic_energy_percent": {"Cl": 84, "Nb": 16}}, {"branches": 6, "range_cm-1": [274, 283], "kinetic_energy_percent": {"Cl": 66, "Nb": 34}}, {"branches": 2, "range_cm-1": [302, 307], "kinetic_energy_percent": {"Cl": 95}}, {"branches": 10, "range_cm-1": [323, 365], "kinetic_energy_percent": {"Cl": 63, "Nb": 37}}], "zero_point_energy_meV_per_atom": 34.3, "vibrational_free_energy_meV_per_atom": {"50 K": 34, "100 K": 30, "200 K": 11, "298 K": -18, "600 K": -150, "1000 K": -383}, "vibrational_entropy_J_per_K_mol_atoms": {"50 K": 4.0, "100 K": 11.4, "200 K": 24.0, "298 K": 32.8, "600 K": 49.5, "1000 K": 62.1}, "isochoric_heat_capacity_J_per_K_mol_atoms": {"50 K": 6.9, "100 K": 14.6, "200 K": 21.1, "298 K": 23.1, "600 K": 24.4, "1000 K": 24.8}, "isochoric_specific_heat_at_298_K_J_per_g_K": 0.457, "mean_on_site_force_constant_N_per_m": {"K": 11, "Sr": 71, "Nb": 298, "Cl": 93}, "rms_displacement_along_one_axis_at_298_K_Å": {"K": 0.227, "Sr": 0.124, "Nb": 0.101, "Cl": 0.134}, "rms_displacement_along_one_axis_at_0_K_Å": {"K": 0.084, "Sr": 0.047, "Nb": 0.037, "Cl": 0.058}, "rms_displacement_by_axis_at_298_K_Å": {"K": {"c": 0.249, "perpendicular to c": 0.216}, "Sr": {"c": 0.124, "perpendicular to c": 0.124}, "Nb": {"c": 0.099, "perpendicular to c": 0.102}, "Cl": {"c": 0.134, "perpendicular to c": 0.134}}}, "ground_state": {"method": "r²SCAN", "program": "dft", "energy_above_hull_meV_per_atom": 0, "magnetic_order": "none"}, "notes_on_the_results": {"notes": ["The optical frequencies at Γ are without the shift of the longitudinal modes, which takes none above the highest.", "The zone's boundary is listed only where a wave doubles the cell. The softest mode there has 49% of its kinetic energy on Cl and 48% on Nb, and moves the atoms mostly perpendicular to c."]}, "run_times": {"this_property": ["r²SCAN single point, 128 runs: from 15 s (27 atoms, 4×4×4 k-mesh) to 2.4 min (54 atoms, 32 k-points) on 16 vCPUs, summing to 2.1 h.", "r²SCAN DFPT permittivity and Born charges with their ground state (27 atoms, 50 k-points, further k-points of its own for the field's response): 48 s on 16 vCPUs (AMD EPYC).", "phonopy, phonon spectrum and thermal properties from given force constants (27 atoms): 8 s on 4 vCPUs (AMD EPYC).", "phonopy, phonon density of states from given force constants (27 atoms): 4 s on 4 vCPUs (AMD EPYC).", "phonopy, phonon dispersion from given force constants (27 atoms): 2 s on 4 vCPUs (AMD EPYC).", "Together these used 33 vCPU-hours."]}}